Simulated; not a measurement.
{"molecule": "InCl(OMe)", "what": "The cross section and rate for the ionisation of chloro(methoxo)indium by electrons, with its polarisability, in the gas", "formula": "CH3ClInO", "ligands": {"OMe": "methoxo"}, "about": "Each species is calculated as one molecule in vacuum, in its lowest form found. Molecules are chosen to fill series, and some have never been made.", "series": ["The ions of MCl(OMe), in the gas", "The ions of In(OMe)X, in the gas", "The ions of InClX, in the gas", "The ions of InClₙ(OMe), in the gas", "The ions of InCl₂₋ₙ(OMe)ₙ, in the gas"], "method": {"structure": "The lowest form found of the neutral, a doublet, from starts that the learned potential OrbMol-v2 proposed. It was relaxed in ωB97X-D3(BJ), in PySCF.", "cross_section": "The binary-encounter-Bethe (BEB) model of Kim and Rudd (Phys. Rev. A 50, 3954), a formula with no fitted constant, on the binding and kinetic energies of Hartree–Fock orbitals from PySCF 2.15.1. Those are in def2-TZVP. The level with the largest share (97%) of the orbital that ωB97X-D3(BJ)'s ion lacks is moved to ωB97M-V's vertical ionisation energy, as is any that lies above that, and the others keep Hartree–Fock's energies, which are often too deep. The rates depend strongly on those levels, so they're rougher than the peak. It's the total over all the ions that a collision gives, but leaves out excitation followed by autoionisation. Orbitals of like energies are listed together. Atoms beyond Ne have that basis uncontracted, and SBKJC core potentials, after Huo and Kim (Chem. Phys. Lett. 319, 576). Ionisation from those cores is left out.", "on_G₀W₀'s_levels": "The same sum, on ωB97X-D3(BJ)'s orbitals in that basis, with their binding energies from PySCF's G₀W₀ (density-fitted, by analytic continuation), and with no level moved. Each estimates a band of the photoelectron spectrum, without spin–orbit coupling, though beyond about 20 eV a real band often breaks up into satellites. Levels that DFT puts deeper than 40 eV only keep DFT's energies, and are marked so. A level's make-up is Löwdin's, in the free atoms' orbitals. Each spin has levels of its own, which only roughly stand for the ion's multiplets.", "dipole_and_polarisability": "ωB97M-V without its VV10 term, in PySCF, with all electrons in x2c-TZVPPall and diffuse functions. The polarisability is the electronic part alone, from the dipole in small static fields."}, "checks_against_measurements": ["On 13 measured peak cross sections of main-group molecules (etchants, CO2 and halides of Si, Ga, Ge and Sn), BEB on Hartree–Fock's levels is off by a mean of 1.54 Å² (20.6%), and it misses the limits that were set beforehand (20% in values, 50% in their differences, and 85% of those with the right sign). Its mean signed error is -9.8%, and its largest is 3.71 Å². Its differences between related molecules are 38% off, and 10 of the 11 that are clearly not zero have the right sign. On those 13, BEB on G₀W₀'s levels is off by 22.7%, and misses the limits too. On 7 more (alcohols, oxides of nitrogen and C2H2), which are too few to judge, the two are off by 12.5% and 20.6%, or 16.1% and 19.5% with a rough value for SiMe4.", "The rates, and the cross sections away from the peak, aren't checked.", "On 240 measured photoelectron bands up to 20 eV, of 50 small closed-shell molecules with no metal (matched in order), G₀W₀ is off by a mean of 0.24 eV (1.6%) and at most 1.0 eV, which passes the limit of 3% that was set beforehand. On 58 measured first bands of closed shells, many with heavy atoms, G₀W₀ is off by a mean of 0.15 eV (1.3%) and at most 0.5 eV, which passes the limit of 3% that was set beforehand. Radicals' aren't checked.", "On 16 measured polarisabilities (of hydrides, halides, three metallocenes and OsO4), ωB97M-V is off by a mean of 0.31 Å³ (3.6%), which passes the limit of 6% that was set beforehand, as do its trends. It had no case like this one, so this counts as unchecked."], "vertical_ionisation_energy_eV": {"ωB97M-V": 8.72, "PBE0-D3(BJ)": 8.66, "r²SCAN-D4": 8.63, "B2GP-PLYP-D3(BJ)": 8.62, "CCSD(T)": 8.6}, "Hartree–Fock_orbitals_[binding_eV,kinetic_eV,electrons]": [[9.3, 26.6, 1, "moved to the ionisation energy"], [11.3, 47.8, 1], [11.7, 50.5, 2], [12.1, 23.9, 3], [12.2, 25.7, 1], [12.5, 45.7, 1], [13.3, 29.5, 1], [14.2, 29.4, 1], [15.9, 44.1, 2], [16.6, 33.6, 3], [17.3, 39.3, 1], [24.4, 45.8, 2], [27.6, 56.4, 1], [27.8, 63.3, 1], [28.9, 121.4, 8], [29.8, 76.6, 2], [35.5, 70.2, 2], [98.4, 89.6, 6], [145.6, 59.7, 2], [306.6, 436.0, 2], [558.7, 794.5, 2]], "BEB_cross_section_Å²": {"10 eV": 0.132, "12 eV": 0.386, "15 eV": 1.68, "20 eV": 4.09, "30 eV": 7.4, "50 eV": 10.4, "70 eV": 11.2, "100 eV": 11.1, "200 eV": 9.09, "500 eV": 5.54, "1000 eV": 3.43}, "its_peak": {"eV": 79, "Å²": 11.3}, "BEB_rate_coefficient_for_Maxwellian_electrons_m³_per_s": {"kT = 2 eV": {"value": 2.9e-16, "with_the_methods'_highest_and_lowest_ionisation_energies": [2.9e-16, 3e-16]}, "kT = 3 eV": {"value": 2.3e-15, "with_the_methods'_highest_and_lowest_ionisation_energies": [2.3e-15, 2.3e-15]}, "kT = 5 eV": {"value": 1.5e-14, "with_the_methods'_highest_and_lowest_ionisation_energies": [1.5e-14, 1.5e-14]}, "kT = 10 eV": {"value": 7.6e-14, "with_the_methods'_highest_and_lowest_ionisation_energies": [7.6e-14, 7.6e-14]}}, "on_G₀W₀'s_levels": {"G₀W₀_levels_[binding_eV,kinetic_eV,electrons,make-up]": [[8.8, 32.5, 1, "41% In 5s"], [10.4, 55.0, 2, "72% O 2p"], [10.5, 47.9, 1, "54% O 2p"], [11.4, 23.6, 3, "92% Cl 3p"], [11.4, 35.6, 2, "54% Cl 3p, 24% O 2p"], [12.7, 32.6, 1, "59% Cl 3p"], [13.2, 33.4, 1, "53% Cl 3p"], [14.9, 40.4, 2, "36% C 2p, 34% O 2p"], [15.4, 31.9, 2, "50% C 2p, 26% H 1s"], [15.8, 38.6, 2, "35% O 2p, 30% C 2p"], [21.8, 49.8, 2, "34% C 2s, 32% H 1s"], [23.9, 78.5, 2, "55% In 4d, 38% Cl 3s"], [25.3, 119.4, 8, "97% In 4d"], [25.4, 56.0, 2, "50% Cl 3s, 42% In 4d"], [30.2, 70.5, 2, "64% O 2s"], [85.9, 89.8, 6, "100% In 4p", "DFT's"], [129.0, 60.5, 2, "100% In 4s", "DFT's"], [280.7, 435.6, 2, "99% C 1s", "DFT's"], [522.7, 793.9, 2, "100% O 1s", "DFT's"]], "BEB_cross_section_Å²": {"10 eV": 0.105, "12 eV": 0.653, "15 eV": 2.22, "20 eV": 4.98, "30 eV": 8.71, "50 eV": 12.0, "70 eV": 12.7, "100 eV": 12.5, "200 eV": 10.2, "500 eV": 6.19, "1000 eV": 3.81}, "its_peak": {"eV": 76, "Å²": 12.8}, "BEB_rate_coefficient_for_Maxwellian_electrons_m³_per_s": {"kT = 2 eV": 3.7e-16, "kT = 3 eV": 2.9e-15, "kT = 5 eV": 1.8e-14, "kT = 10 eV": 9e-14}, "agreement": "Its first level, at 8.82 eV, is 1% above ωB97M-V's vertical ionisation energy. Its peak is 13% above that on Hartree–Fock's levels, and its rate at kT = 3 eV is 28% above theirs."}, "in_ωB97M-V": {"dipole_moment_D": 3.5, "mean_polarisability_Å³": 11.5}, "atoms_in_ωB97X-D3(BJ)_Å": "In 0.000 0.000 0.000; Cl 0.062 -1.750 -1.557; C -2.106 1.854 1.148; O -1.817 0.780 0.278; H -1.857 1.625 2.192; H -1.583 2.775 0.863; H -3.182 2.048 1.095", "run_times": ["ωB97X-D3(BJ) relaxations of a neutral species, with its vibrations, and its single points in four functionals and with spin–orbit coupling, and its ions at that structure, its Hartree–Fock orbitals and its dipole in small fields, in PySCF (7 atoms): 476 s on 4 vCPUs (AMD EPYC).", "ωB97X-D3(BJ) single points of a neutral and its cation, with the neutral's Hartree–Fock orbitals and G0W0 levels, in PySCF (7 atoms): 81 s on 4 vCPUs (AMD EPYC)."]}